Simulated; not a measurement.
{"step": "CH2OH* → CHOH* + H*", "face": "Ru(0001)", "about": "Part of a network of reactions for the thermal atomic layer deposition of Ru on itself. The slab was cut from the crystal at rev-vdW-DF2's lattice (a = 2.711, c = 4.276 Å), and is 6.4 Å thick, with its lowest 50% of atoms held. In rev-vdW-DF2's tests of this slab with Cl, CO and an adatom, a finer k-mesh than the energies' moved an energy of adsorption by up to 0.01 eV (0.5%), a wider cell (where the site was the same) by 0.01 eV (0.6%), and more held layers by 0.07 eV (3.3%), where the percentages are of those energies' mean size.", "method": "Plane-wave PAW DFT in our DFT code. rev-vdW-DF2 made the structures and vibrations, from starts that learned potentials proposed, and r²SCAN+rVV10, optB88-vdW and RPBE are single points on those structures. optB88-vdW is close kin to rev-vdW-DF2, so their agreement shows little, and RPBE has no dispersion, so it binds large fragments too weakly. A star marks what is adsorbed. Each fragment is alone in its cell on a clean face, where a film that grows is crowded and rough. Energies are electronic, with no zero-point energy unless they say so. The slab is Ru64, with its lowest 32 atoms held, in a cell of 1.02 nm² by 22.5 Å, with a dipole correction. Its k-mesh is 2×2 shifted for structures and 3×3 shifted for energies, which are extrapolated from a Gaussian smearing of 0.2 eV. Each energy had a search for lower electronic states. rev-vdW-DF2's also tested for a magnet, and the other methods have spin only where it found one. Wavenumbers are with the slab held still, so by the reduced mass the stretch of a bond to one of its atoms is too low, by up to about half where that atom is much the lighter. Reactants and products are each at their lowest found, and apart, from runs that aren't among those timed here. Atoms count as bonded within 1.22 times the sum of their covalent radii plus 0.1 Å, and hollows of different stacking aren't told apart.", "search": "The learned potential PET-MAD began 18 scans and 40 guesses with the bonds half made, and refined the lowest, which it also tried at 24 other places. Another learned potential climbed from 32 copies of the lowest tops. DFT tried 2 of the lowest paths, and a lower one may exist. Moves between sites and conformers are taken to be faster than the step. One calculator jumped between all these structures, which is the likely cause of any warning on its trajectory's energy.", "known_errors": ["Against 15 barriers of small molecules on Ru, Rh, Ir and NiAl, derived from measurements (three are those of functionals that match molecular beams, one of them RPBE), the mean absolute error was 0.41 eV (46% of the mean size) in rev-vdW-DF2, 0.50 (55%) in r²SCAN+rVV10, 0.35 (39%) in optB88-vdW and 0.16 (18%) in RPBE. On average rev-vdW-DF2 put the 7 from the gas 0.56 eV (77%) too low, the 5 splittings on the surface 0.29 eV (31%) too low and the 3 recombinations 0.28 eV (22%) too high. In rev-vdW-DF2, 29 differences between them of over 0.2 eV (0.87 on average) were 58% off, and 86% had the right sign. So rev-vdW-DF2 missed our pass mark (0.2 eV and 25%, with differences under 50% off and 85% right in sign). RPBE met it. Trends between faces are barely tested. No measured case had a halogen, a precursor or a large ligand, or was on Mo or a silicide.", "A random 162 steps were searched again on PET-MAD alone, about three times as hard and from another seed. In rev-vdW-DF2 its top was over 0.1 eV lower (about 14% of a typical barrier) in 24, and that much higher in 11. Only 10 of the lower ones were converged saddles that lead to the products, and those were at most 0.5 eV lower.", "As a test of the program alone, VASP made r²SCAN+rVV10 single points on the same structures for 1099 steps of smaller fragments without spin. Its barriers differed from our DFT code's by a mean 0.004 eV (0.6% of their mean size), and by at most 0.03."], "outcome": "The top is a saddle that was converged on DFT's forces, with a negative curvature along its mode. DFT relaxations from its two sides gave the structures before and after it. Those could stop at 0.05 eV/Å, so either may be a shelf and no true minimum.", "top_above_the_reactants_eV": {"rev-vdW-DF2": 0.27, "r²SCAN+rVV10": 0.27, "optB88-vdW": 0.31, "RPBE": 0.31, "range": "0.04 eV, 14% of their mean size (0.04 eV without RPBE)"}, "reaction_energy_eV": {"rev-vdW-DF2": -0.25, "r²SCAN+rVV10": -0.28, "optB88-vdW": -0.21, "RPBE": -0.2, "range": "0.08 eV, 34% of their mean size (0.07 eV without RPBE)", "signs": "agree"}, "rates": {"about": "By transition-state theory, at kT/h over the highest in free energy of the top and the two sides, with no tunnelling, diffusion or count of equivalent paths. Where two fragments meet, a constant is per site, and is to be multiplied by both coverages. The adsorbate's atoms vibrate harmonically on a rigid slab, with imaginary modes and those under 50 cm⁻¹ raised to that, which understates the entropy of what is loosely bound.", "°C": [200, 300, 400], "forward": {"rev-vdW-DF2_zero_point_change_to_the_top_eV": -0.12, "rev-vdW-DF2_prefactor_over_the_top_at_300_°C_per_s": "6.4e+12", "log10_rate_constant_per_s": {"rev-vdW-DF2": [11.1, 11.5, 11.7], "r²SCAN+rVV10": [11.1, 11.5, 11.7], "optB88-vdW": [10.7, 11.1, 11.4], "RPBE": [10.7, 11.2, 11.5], "range": [0.4, 0.4, 0.3], "range_without_RPBE": [0.4, 0.4, 0.3]}}, "backward": {"rev-vdW-DF2_zero_point_change_to_the_top_eV": 0.01, "rev-vdW-DF2_prefactor_over_the_top_at_300_°C_per_s": "1.0e+13", "log10_rate_constant_per_s": {"rev-vdW-DF2": [7.3, 8.3, 9.0], "r²SCAN+rVV10": [7.1, 8.1, 8.9], "optB88-vdW": [7.3, 8.3, 9.0], "RPBE": [7.4, 8.5, 9.2], "range": [0.3, 0.4, 0.3], "range_without_RPBE": [0.2, 0.2, 0.1]}}}, "in_rev-vdW-DF2": {"apart": {"CH2OH*": "C to 2 Ru; H to 1 Ru; O to 1 Ru", "CHOH*": "C to 2 Ru; O to 1 Ru", "H*": "H to 3 Ru"}, "along_the_path": {"before": {"eV_against_the_top_on_the_structures_mesh": -0.28, "parting_C1–H3_Å": 1.16, "bonded": "C to 2 Ru; H to 1 Ru; O to 1 Ru"}, "top": {"eV_against_the_top_on_the_structures_mesh": 0.0, "parting_C1–H3_Å": 1.58, "bonded": "C to 2 Ru; H to 1 Ru; O to 1 Ru"}, "after": {"eV_against_the_top_on_the_structures_mesh": -0.54, "parting_C1–H3_Å": 2.95, "bonded": "C to 2 Ru; H to 3 Ru; O to 1 Ru"}}, "at_the_top": {"bonds_to_the_slab_Å": {"C1–Ru(s)": [2.1, 2.12], "H3–Ru(s)": [1.66], "O4–Ru(s)": [2.23]}, "own_bonds_Å": {"C1–H2": 1.1, "C1–O4": 1.47, "O4–H5": 0.98}, "bader_charge_e": -0.35, "bader_charges_e": {"C1": 0.08, "H2": 0.06, "H3": -0.04, "O4": -1.01, "H5": 0.56}, "work_function_eV": {"clean": 5.3, "with_it": 4.78}, "d_band_centre_of_the_bonded_atoms_when_clean_eV": -1.46, "largest_move_of_a_slab_atom_Å": 0.1, "wavenumbers_cm-1": "808i 174 196 322 345 512 528 547 780 925 1100 1227 1854 2946 3522", "structure_Å": "C1 0.00 0.00 1.68; H2 0.17 -0.64 2.56; H3 -1.56 -0.28 1.75; O4 -0.04 1.40 2.13; H5 0.83 1.62 2.54; Ru(s) -1.38 -0.29 0.09; Ru(s) 1.32 -0.29 0.08; Ru(s) -0.01 2.11 0.01"}}, "run_times": ["a search for a fragment's poses with the learned potential PET-MAD (69 atoms): 109 s on 16 vCPUs (AMD EPYC).", "a search for a step's saddles with the learned potential PET-MAD (69 atoms): 486 s on 16 vCPUs (AMD EPYC).", "rev-vdW-DF2 search for a saddle and its ends in our DFT code, with the learned potential PET-MAD choosing the steps (69 atoms): 387 s on 16 vCPUs (AMD EPYC).", "rev-vdW-DF2 relaxation of a slab in our DFT code (64 atoms): 29 s on 16 vCPUs (AMD EPYC).", "rev-vdW-DF2 single point on a slab in our DFT code, with a search for lower electronic states, 3 runs (64 to 69 atoms): 16 to 310 s each on 16 vCPUs (AMD EPYC).", "r²SCAN+rVV10 single point on a slab in our DFT code, with a search for lower electronic states, 2 runs (64 to 69 atoms): 117 to 130 s each on 16 vCPUs (AMD EPYC).", "optB88-vdW single point on a slab in our DFT code, with a search for lower electronic states, 2 runs (64 to 69 atoms): 32 to 43 s each on 16 vCPUs (AMD EPYC).", "RPBE single point on a slab in our DFT code, with a search for lower electronic states, 2 runs (64 to 69 atoms): 24 to 29 s each on 16 vCPUs (AMD EPYC).", "searches for saddles and their ends with a learned potential, and not DFT (69 atoms): 21 s on one shared H100.", "rev-vdW-DF2 force constants of an adsorbate by finite differences in our DFT code (69 atoms): 329 s on 16 vCPUs (AMD EPYC)."]}